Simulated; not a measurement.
{"formula": "Ba2Au17", "space_group": "R-3m", "property": "orbital make-up of the electronic states", "method": {"name": "r²SCAN, with Löwdin's projections of the states", "program": "our DFT code", "known_error": "In our tests on 61 crystals, our DFT code and VASP agreed within 0.05 eV on a centre and 1 point on a share nine times in ten, but another choice of orbitals often changes a share by 10 to 60% of itself, and typically moves a centre by 0.1 eV, or by 0.3 for an early metal's d and 0.7 for a metal's p."}, "notes": ["Our DFT code projects the states on free atoms' orbitals, made orthogonal by Löwdin's method, and our own script averages over energy, so counts and shares are approximate.", "A shell's centre is the mean energy of the middle 80% of its filled states, over all its element's atoms, and its marks are the means around their 10% and 90% points. Its count includes its share of the bonds, so a formally empty shell has one too.", "Energies are from the Fermi level, and states are counted down to −12 eV, or −17 for Ba 5p. A shell may have gaps between its marks, so its centre is a mean and needn't be a level. Weight in a distant band can pull a mark far out, and the centre too.", "Densities of states are of both spins, and are converged to about 5%, except beside narrow peaks and in dips. Those at the Fermi level are averaged over about 0.1 eV, so beside a steep edge they take in its tail.", "The empty d shell of Ba is projected on for the shares, and not for the counts.", "The d shell of Ba is wide enough to take in part of the neighbours' states, so its weight at the Fermi level can be too high.", "These states are calculated without spin–orbit coupling, which would split Au 5d and Ba 5p."], "caution": "Some of these results are doubtful; see the notes after them.", "values": {"filled_shells": {"Ba 5p": {"electrons_per_atom": 6.0, "centre_eV": -13.62, "lower_mark_eV": -13.7, "upper_mark_eV": -13.0}, "Au 5d": {"electrons_per_atom": 9.8, "centre_eV": -4.34, "lower_mark_eV": -6.2, "upper_mark_eV": -2.6}}, "states_at_the_fermi_level_per_eV_per_atom": 0.18, "mean_states_per_eV_per_atom_in_ranges_from_the_fermi_level": {"−1.5 to 0 eV": 0.25, "−0.3 to 0 eV": 0.22, "0 to 0.3 eV": 0.27, "0 to 1.5 eV": 0.35}, "shares_at_the_fermi_level_percent": {"Au 5d": 25, "Ba 5d": 12, "the rest": 63}, "states_at_the_fermi_level_per_eV_per_atom_of_its_element": {"Ba 5d": 0.22, "Au 5d": 0.051}}, "structure": {"cell": {"a": 9.767, "c": 14.08}, "sites": [["Ba", "6c", 0, 0, 0.3401], ["Au", "6c", 0, 0, 0.1], ["Au", "9d", 0.5, 0, 0.5], ["Au", "18f", 0.3032, 0, 0], ["Au", "18h", 0.166, 0.834, 0.4886]], "relaxed_in": "r²SCAN", "starting_structure": "a calculated one from the Alexandria database"}, "ground_state": {"method": "r²SCAN", "program": "our DFT code", "energy_above_hull_meV_per_atom": 0, "magnetic_order": "none"}, "notes_on_the_results": {"notes": ["Within 1.5 eV of the Fermi level the density of states, per eV and atom and averaged over about 0.1 eV, is highest (0.45) at +1.10 eV. Within 1.5 eV of the Fermi level it is lowest (0.18) at −0.05 eV.", "The rest of the states lies in shells that aren't named, such as most elements' outer s, or in no orbital, as between the atoms. At the Fermi level it is so large that the named shells are a poor description. Most metals' empty p shells aren't projected on, so their neighbours' counts and shares take in part of that weight."]}, "run_times": {"this_property": ["Our DFT code, r²SCAN single point with density of states, 2 runs (19 atoms, 5×5×5 k-mesh, 9×9×9 k-mesh for the density of states): 62 to 85 s each on 16 vCPUs (Intel Xeon).", "Of these, the runs added for the analysis of the shells (methods run: r²SCAN) used 17 vCPU-minutes.", "Of these, the runs added for the analysis of the Fermi level (methods run: r²SCAN) used 23 vCPU-minutes.", "A calculation may also rest on runs that weren't added for it."]}}